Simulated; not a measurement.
{"formula": "C20H14F2O3", "space_group": "P-1", "property": "effective masses", "method": {"name": "r²SCAN+rVV10 without spin–orbit coupling or phonons, as the bare bands' conductivity masses, averaged over each edge's carriers at 300 K", "program": "The DFT code and BoltzTraP2 26.3.1"}, "notes": ["A carrier's mass is the harmonic mean over directions.", "The distance to the next band is the least at one k-point, among the states within 0.1 eV of the edge.", "A density-of-states mass gives the effective density of states at 300 K, and can lie under the conductivity mass where a band isn't parabolic.", "Values are capped at 50 mₑ. A heavier mass is only rough, and the interpolation's noise can make it far too light.", "Coordinates of k are in the reciprocal axes of the conventional cell.", "The remaining notes are on the crystal's structure and ground state.", "In a crystal of molecules, the gap in r²SCAN+rVV10 was typically 35 to 45% narrower than by G₀W₀ in our tests."], "structure": {"cell": {"a": 6.402, "b": 9.238, "c": 13.203, "alpha": 101.7, "beta": 99.96, "gamma": 93.06}, "sites": [["C", "2i", 0.013, 0.3095, -0.0039], ["C", "2i", 0.0177, 0.6186, 0.8224], ["C", "2i", 0.0898, 0.2167, 0.6339], ["C", "2i", 0.0931, 0.3497, 0.7053], ["C", "2i", 0.0835, 0.0173, 0.21], ["C", "2i", 0.1106, 0.6808, 0.9262], ["C", "2i", 0.1172, 0.924, 0.2805], ["C", "2i", 0.1544, 0.2128, 0.5381], ["C", "2i", 0.1518, 0.4824, 0.679], ["C", "2i", 0.1975, 0.4324, 0.2061], ["C", "2i", 0.2171, 0.3452, 0.5148], ["C", "2i", 0.2251, 0.3632, 0.0251], ["C", "2i", 0.2195, 0.4833, 0.5833], ["C", "2i", 0.2343, 0.0358, 0.1482], ["C", "2i", 0.291, 0.6162, 0.5472], ["C", "2i", 0.2992, 0.848, 0.2909], ["C", "2i", 0.3205, 0.4242, 0.1285], ["C", "2i", 0.3493, 0.7636, 0.6227], ["C", "2i", 0.4134, 0.9589, 0.1588], ["C", "2i", 0.4476, 0.8645, 0.2278], ["H", "2i", 0.061, 0.9268, 0.7973], ["H", "2i", 0.0559, 0.7381, 0.0855], ["H", "2i", 0.044, 0.3511, 0.7796], ["H", "2i", 0.1506, 0.1075, 0.4837], ["H", "2i", 0.2119, 0.1071, 0.0923], ["H", "2i", 0.2068, 0.8101, 0.6455], ["H", "2i", 0.2658, 0.4803, 0.288], ["H", "2i", 0.278, 0.7209, 0.9463], ["H", "2i", 0.2652, 0.3461, 0.4403], ["H", "2i", 0.3242, 0.7764, 0.3469], ["H", "2i", 0.4271, 0.8394, 0.5844], ["H", "2i", 0.4528, 0.7528, 0.6952], ["H", "2i", 0.4874, 0.4649, 0.1476], ["H", "2i", 0.4109, 0.1944, 0.7676], ["O", "2i", 0.0322, 0.0833, 0.6559], ["O", "2i", 0.1445, 0.615, 0.7467], ["O", "2i", 0.3096, 0.604, 0.455], ["F", "2i", 0.3449, 0.3557, 0.9495], ["F", "2i", 0.4374, 0.0229, 0.8996]], "relaxed_in": "r²SCAN+rVV10", "starting_structure": "a measured one from the Crystallography Open Database"}, "values": {"electron_mass_mₑ": "over 50", "electron_masses_by_direction_mₑ": {"along b": 24, "at 10° from a": "over 50", "at 10° from the normal to the ab plane": "over 50"}, "electron_density_of_states_mass_mₑ": 14, "effective_density_of_conduction_states_at_300_K_per_cm3": 1.3e+21, "conduction_bottom_at": "near k = (−0.28, 0.48, 0.09)", "distance_to_the_next_conduction_band_eV": 0.14, "hole_mass_mₑ": 21, "hole_masses_by_direction_mₑ": {"at 16° from a": 14, "at 20° from [1−11]": 24, "at 7° from [111]": 33}, "hole_density_of_states_mass_mₑ": 10, "effective_density_of_valence_states_at_300_K_per_cm3": 8.3e+20, "valence_top_at": "zone-boundary point k = (0.5, 0.5, −0.5)", "distance_to_the_next_valence_band_eV": 0.02}, "ground_state": {"method": "r²SCAN+rVV10", "program": "dft", "energy_above_hull_meV_per_atom": 263, "magnetic_order": "none"}, "notes_on_the_results": {"notes": ["The conduction band comes within 0.02 eV of its bottom at the zone-boundary point k = (0.5, 0.5, −0.5) too.", "Electrons, whose edge lies at a point near k = (−0.28, 0.48, 0.09): 23.6 mₑ along b, 130 at 10° from a and 180 at 10° from the normal to the ab plane, with a harmonic mean of 54. Their band comes within 0.02 eV of that edge at the zone-boundary point k = (0.5, 0.5, −0.5), where the gap counts as direct. Their density-of-states mass, with all bands and valleys, is 14.0 mₑ. At the edge's own wavevector, the next band lies 0.20 eV higher. Among the states within 0.1 eV of the edge, that vertical distance falls to about 0.14 eV.", "The remaining notes are on the crystal's structure and ground state.", "Its volume ends 10% smaller than in the measured structure from which it began. The calculation leaves out thermal and zero-point expansion."], "on_the_method": {"known_error": "We have no test on crystals of molecules or on bands as narrow as its electrons' and holes', whose masses depend strongly on the functional, and whose real carriers often hop as small polarons."}}, "run_times": {"this_property": ["r²SCAN+rVV10 single point with band energies, 5 runs (78 atoms, 16 k-points): from 8 s (bands at 2 k-points) to 97 s (bands at 320 k-points) on 16 vCPUs (AMD EPYC), summing to 4.2 min.", "BoltzTraP2, band interpolation and Boltzmann transport (78 atoms, 7 bands, 143 irreducible k-points): 3 s on 4 vCPUs (Intel Xeon).", "Together these used 68 vCPU-minutes."]}}